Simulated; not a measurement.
{"formula": "Cs2Mn3S4", "space_group": "C222", "property": "effective masses", "method": {"name": "r²SCAN+rVV10 without spin–orbit coupling or phonons, as the bare bands' conductivity masses, averaged over each edge's carriers at 300 K", "program": "The DFT code and BoltzTraP2 26.3.1", "known_error": "We have no test on magnets, whose masses depend strongly on the functional."}, "notes": ["A carrier's mass is the harmonic mean over directions.", "The distance to the next band is the least at one k-point, among the states within 0.1 eV of the edge.", "A density-of-states mass is that of one band with both spins which would hold as many carriers.", "The moments are held in their order, which a real crystal may have lost at 300 K. Another order, even of nearly the same energy, can halve or double a heavy mass.", "The remaining notes are on the crystal's structure and ground state.", "Without a U, the gap in r²SCAN+rVV10 of a compound with moments on an open d shell can be several times too narrow.", "r²SCAN+rVV10 can choose the wrong magnetic order, or give one to a crystal that really has none."], "structure": {"cell": {"a": 5.734, "b": 14.011, "c": 5.732}, "sites": [["Cs", "4k", 0.25, 0.25, 0.2572], ["Mn", "2a", 0, 0, 0], ["Mn", "2b", 0, 0.5, 0], ["Mn", "2c", 0.5, 0, 0.5], ["S", "8l", 0.2398, 0.4058, 0.7607]], "relaxed_in": "r²SCAN+rVV10", "starting_structure": "a calculated one from the Alexandria database"}, "values": {"electron_mass_mₑ": 1.8, "electron_masses_by_direction_mₑ": {"along a": 1.6, "along c": 1.9, "along b": 2.0}, "electron_density_of_states_mass_mₑ": 1.9, "effective_density_of_conduction_states_at_300_K_per_cm3": 6.6e+19, "conduction_bottom_at": "Γ", "distance_to_the_next_conduction_band_of_its_spin_eV": 0.15, "distance_to_the_conduction_bottom_of_the_other_spin_eV": 0.17, "hole_mass_mₑ": 1.9, "hole_masses_by_direction_mₑ": {"along b": 1.3, "along a": 2.0, "along c": 3.0}, "hole_density_of_states_mass_mₑ": 1.7, "effective_density_of_valence_states_at_300_K_per_cm3": 5.4e+19, "valence_top_at": "Γ", "distance_to_the_next_valence_band_of_its_spin_eV": 0.05, "distance_to_the_valence_top_of_the_other_spin_eV": 0.32}, "ground_state": {"method": "r²SCAN+rVV10", "program": "dft", "energy_above_hull_meV_per_atom": 12, "magnetic_order": "ferrimagnetic"}, "notes_on_the_results": {"notes": ["The remaining notes are on the crystal's structure and ground state.", "The crystal lies 12 meV per atom above another structure of this formula, a measured one (COD 1539883) in space group Ibam."]}, "run_times": {"this_property": ["r²SCAN+rVV10 single point with band energies, 7 runs (9 atoms, 160 k-points, spin-polarised): from 6 s (bands at 26 k-points) to 2.0 min (bands at 320 k-points) on 16 vCPUs, summing to 5.7 min.", "BoltzTraP2, band interpolation and Boltzmann transport (9 atoms, 11 bands, 549 irreducible k-points): 16 s on 4 vCPUs (AMD EPYC).", "Together these used 91 vCPU-minutes."]}}